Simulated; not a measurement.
{"formula": "LaCuW2O8", "space_group": "P-1", "property": "infrared spectrum", "method": {"name": "r²SCAN, from the harmonic vibrations at Γ and the Born charges", "program": "dft", "known_error": "In our tests of r²SCAN on 200 measured infrared and Raman lines of 41 crystals, half of the frequencies were within 1.6% and nine in ten within 7%, soft ones worst, but no intensity was compared with a measurement."}, "notes": ["By symmetry, the optical modes are 36Ag, seen in Raman spectra alone; and 33Au, seen in infrared spectra alone.", "Only a few kinds of bond are examined in naming a mode's motion, so it may also stretch others.", "The lines are at their harmonic, transverse frequencies. Stability away from Γ wasn't calculated. Intensities are areas, averaged over directions and for a mole of the formula as it's written. A relative one has the largest as 100, and is null where symmetry forbids the line. Only the main shares of the kinetic energy are given.", "The values leave out spin–orbit coupling.", "The remaining notes are on the crystal's structure and ground state.", "r²SCAN binds monovalent Cu in oxides too weakly against divalent Cu and the metal, by about 0.1 eV for each Cu atom in our test against measurement. So it makes Cu₂O unstable against CuO and Cu, though the real one is stable.", "r²SCAN puts Cu's and Ag's filled d levels too high, so such a compound's gap is typically 0.8 to 1.5 eV too narrow, and can close."], "caution": "Some of these results are doubtful; see the notes after them.", "values": {"infrared_active_lines": 33, "strongest_line_cm-1": 589, "its_intensity_km_per_mol": 1455, "total_intensity_km_per_mol": 10594, "highest_polar_longitudinal_frequency_cm-1": 953, "lines": [{"frequency_cm-1": 58, "symmetry": "Ag", "relative_intensity": null, "raman_active": true, "kinetic_energy": "Cu 45%, W 38%"}, {"frequency_cm-1": 77, "symmetry": "Ag", "relative_intensity": null, "raman_active": true, "kinetic_energy": "W 57%, Cu 16%"}, {"frequency_cm-1": 80, "symmetry": "Ag", "relative_intensity": null, "raman_active": true, "kinetic_energy": "W 52%, La 33%"}, {"frequency_cm-1": 80, "symmetry": "Au", "relative_intensity": 1, "raman_active": false, "kinetic_energy": "Cu 83%"}, {"frequency_cm-1": 82, "symmetry": "Ag", "relative_intensity": null, "raman_active": true, "kinetic_energy": "Cu 48%, La 34%"}, {"frequency_cm-1": 89, "symmetry": "Ag", "relative_intensity": null, "raman_active": true, "kinetic_energy": "Cu 72%"}, {"frequency_cm-1": 95, "symmetry": "Au", "relative_intensity": 5, "raman_active": false, "kinetic_energy": "Cu 68%, W 20%"}, {"frequency_cm-1": 100, "symmetry": "Ag", "relative_intensity": null, "raman_active": true, "kinetic_energy": "W 48%, La 34%, O 17%"}, {"frequency_cm-1": 100, "symmetry": "Au", "relative_intensity": 4, "raman_active": false, "kinetic_energy": "W 56%, La 25%"}, {"frequency_cm-1": 109, "symmetry": "Au", "relative_intensity": 7, "raman_active": false, "kinetic_energy": "La 51%, W 23%, O 15%"}, {"frequency_cm-1": 112, "symmetry": "Ag", "relative_intensity": null, "raman_active": true, "kinetic_energy": "W 42%, O 34%, La 21%"}, {"frequency_cm-1": 115, "symmetry": "Ag", "relative_intensity": null, "raman_active": true, "kinetic_energy": "O 57%, W 21%"}, {"frequency_cm-1": 117, "symmetry": "Au", "relative_intensity": 5, "raman_active": false, "kinetic_energy": "W 43%, La 39%"}, {"frequency_cm-1": 129, "symmetry": "Ag", "relative_intensity": null, "raman_active": true, "kinetic_energy": "W 40%, La 31%, O 17%"}, {"frequency_cm-1": 140, "symmetry": "Au", "relative_intensity": 16, "raman_active": false, "kinetic_energy": "La 48%, O 26%, W 20%"}, {"frequency_cm-1": 141, "symmetry": "Ag", "relative_intensity": null, "raman_active": true, "kinetic_energy": "La 42%, W 30%, O 21%"}, {"frequency_cm-1": 152, "symmetry": "Au", "relative_intensity": 10, "raman_active": false, "kinetic_energy": "W 40%, La 35%, O 24%"}, {"frequency_cm-1": 167, "symmetry": "Ag", "relative_intensity": null, "raman_active": true, "kinetic_energy": "O 34%, W 33%, La 20%"}, {"frequency_cm-1": 169, "symmetry": "Au", "relative_intensity": 13, "raman_active": false, "kinetic_energy": "O 73%, La 15%"}, {"frequency_cm-1": 182, "symmetry": "Ag", "relative_intensity": null, "raman_active": true, "kinetic_energy": "O 88%"}, {"frequency_cm-1": 186, "symmetry": "Au", "relative_intensity": 5, "raman_active": false, "kinetic_energy": "O 63%, Cu 17%, W 16%"}, {"frequency_cm-1": 193, "symmetry": "Au", "relative_intensity": 3, "raman_active": false, "kinetic_energy": "O 47%, W 41%"}, {"frequency_cm-1": 193, "symmetry": "Ag", "relative_intensity": null, "raman_active": true, "kinetic_energy": "O 52%, W 28%, La 18%"}, {"frequency_cm-1": 198, "symmetry": "Au", "relative_intensity": 4, "raman_active": false, "kinetic_energy": "O 73%"}, {"frequency_cm-1": 209, "symmetry": "Ag", "relative_intensity": null, "raman_active": true, "kinetic_energy": "O 77%, W 16%"}, {"frequency_cm-1": 213, "symmetry": "Ag", "relative_intensity": null, "raman_active": true, "kinetic_energy": "O 82%"}, {"frequency_cm-1": 218, "symmetry": "Au", "relative_intensity": 1, "raman_active": false, "kinetic_energy": "O 94%"}, {"frequency_cm-1": 232, "symmetry": "Ag", "relative_intensity": null, "raman_active": true, "kinetic_energy": "O 63%, W 32%"}, {"frequency_cm-1": 249, "symmetry": "Au", "relative_intensity": 7, "raman_active": false, "kinetic_energy": "O 90%"}, {"frequency_cm-1": 259, "symmetry": "Ag", "relative_intensity": null, "raman_active": true, "kinetic_energy": "Cu 39%, O 35%, W 24%"}, {"frequency_cm-1": 262, "symmetry": "Ag", "relative_intensity": null, "raman_active": true, "kinetic_energy": "O 91%"}, {"frequency_cm-1": 270, "symmetry": "Au", "relative_intensity": 4, "raman_active": false, "kinetic_energy": "O 55%, Cu 29%, W 16%"}, {"frequency_cm-1": 293, "symmetry": "Au", "relative_intensity": 17, "raman_active": false, "kinetic_energy": "O 94%"}, {"frequency_cm-1": 299, "symmetry": "Au", "relative_intensity": 8, "raman_active": false, "kinetic_energy": "O 74%"}, {"frequency_cm-1": 304, "symmetry": "Ag", "relative_intensity": null, "raman_active": true, "kinetic_energy": "O 93%"}, {"frequency_cm-1": 307, "symmetry": "Au", "relative_intensity": 35, "raman_active": false, "kinetic_energy": "O 83%, W 16%"}, {"frequency_cm-1": 318, "symmetry": "Au", "relative_intensity": 10, "raman_active": false, "kinetic_energy": "O 95%"}, {"frequency_cm-1": 324, "symmetry": "Ag", "relative_intensity": null, "raman_active": true, "kinetic_energy": "O 91%"}, {"frequency_cm-1": 335, "symmetry": "Au", "relative_intensity": 25, "raman_active": false, "kinetic_energy": "O 86%"}, {"frequency_cm-1": 337, "symmetry": "Ag", "relative_intensity": null, "raman_active": true, "kinetic_energy": "O 88%"}, {"frequency_cm-1": 347, "symmetry": "Ag", "relative_intensity": null, "raman_active": true, "kinetic_energy": "O 98%"}, {"frequency_cm-1": 348, "symmetry": "Au", "relative_intensity": 14, "raman_active": false, "kinetic_energy": "O 91%"}, {"frequency_cm-1": 354, "symmetry": "Au", "relative_intensity": 3, "raman_active": false, "kinetic_energy": "O 94%"}, {"frequency_cm-1": 369, "symmetry": "Ag", "relative_intensity": null, "raman_active": true, "kinetic_energy": "O 86%"}, {"frequency_cm-1": 372, "symmetry": "Ag", "relative_intensity": null, "raman_active": true, "kinetic_energy": "O 94%"}, {"frequency_cm-1": 374, "symmetry": "Au", "relative_intensity": 6, "raman_active": false, "kinetic_energy": "O 96%"}, {"frequency_cm-1": 395, "symmetry": "Ag", "relative_intensity": null, "raman_active": true, "kinetic_energy": "O 97%"}, {"frequency_cm-1": 420, "symmetry": "Au", "relative_intensity": 14, "raman_active": false, "kinetic_energy": "O 95%"}, {"frequency_cm-1": 439, "symmetry": "Ag", "relative_intensity": null, "raman_active": true, "kinetic_energy": "O 97%"}, {"frequency_cm-1": 497, "symmetry": "Ag", "relative_intensity": null, "raman_active": true, "kinetic_energy": "O 93%"}, {"frequency_cm-1": 503, "symmetry": "Au", "relative_intensity": 73, "raman_active": false, "kinetic_energy": "O 91%", "motion": "stretches W–O"}, {"frequency_cm-1": 528, "symmetry": "Au", "relative_intensity": 37, "raman_active": false, "kinetic_energy": "O 96%", "motion": "stretches W–O"}, {"frequency_cm-1": 533, "symmetry": "Ag", "relative_intensity": null, "raman_active": true, "kinetic_energy": "O 98%", "motion": "stretches W–O"}, {"frequency_cm-1": 580, "symmetry": "Ag", "relative_intensity": null, "raman_active": true, "kinetic_energy": "O 95%", "motion": "stretches W–O"}, {"frequency_cm-1": 589, "symmetry": "Au", "relative_intensity": 100, "raman_active": false, "kinetic_energy": "O 95%", "motion": "stretches W–O"}, {"frequency_cm-1": 652, "symmetry": "Ag", "relative_intensity": null, "raman_active": true, "kinetic_energy": "O 97%", "motion": "stretches Cu–O and W–O"}, {"frequency_cm-1": 657, "symmetry": "Au", "relative_intensity": 3, "raman_active": false, "kinetic_energy": "O 97%", "motion": "stretches Cu–O and W–O"}, {"frequency_cm-1": 694, "symmetry": "Ag", "relative_intensity": null, "raman_active": true, "kinetic_energy": "O 94%", "motion": "stretches W–O"}, {"frequency_cm-1": 697, "symmetry": "Au", "relative_intensity": 39, "raman_active": false, "kinetic_energy": "O 93%", "motion": "stretches W–O"}, {"frequency_cm-1": 762, "symmetry": "Ag", "relative_intensity": null, "raman_active": true, "kinetic_energy": "O 90%", "motion": "stretches W–O"}, {"frequency_cm-1": 776, "symmetry": "Au", "relative_intensity": 60, "raman_active": false, "kinetic_energy": "O 93%", "motion": "stretches W–O"}, {"frequency_cm-1": 796, "symmetry": "Au", "relative_intensity": 64, "raman_active": false, "kinetic_energy": "O 92%", "motion": "stretches W–O"}, {"frequency_cm-1": 797, "symmetry": "Ag", "relative_intensity": null, "raman_active": true, "kinetic_energy": "O 93%", "motion": "stretches W–O"}, {"frequency_cm-1": 819, "symmetry": "Ag", "relative_intensity": null, "raman_active": true, "kinetic_energy": "O 93%", "motion": "stretches W–O"}, {"frequency_cm-1": 823, "symmetry": "Au", "relative_intensity": 87, "raman_active": false, "kinetic_energy": "O 93%", "motion": "stretches W–O"}, {"frequency_cm-1": 884, "symmetry": "Au", "relative_intensity": 3, "raman_active": false, "kinetic_energy": "O 98%", "motion": "stretches W–O"}, {"frequency_cm-1": 892, "symmetry": "Ag", "relative_intensity": null, "raman_active": true, "kinetic_energy": "O 98%", "motion": "stretches W–O"}, {"frequency_cm-1": 912, "symmetry": "Au", "relative_intensity": 43, "raman_active": false, "kinetic_energy": "O 96%", "motion": "stretches W–O"}, {"frequency_cm-1": 925, "symmetry": "Ag", "relative_intensity": null, "raman_active": true, "kinetic_energy": "O 95%", "motion": "stretches W–O"}]}, "structure": {"cell": {"a": 7.235, "b": 7.453, "c": 7.653, "alpha": 115.33, "beta": 115.44, "gamma": 90.98}, "sites": [["La", "2i", 0.1797, 0.2823, 0.4537], ["Cu", "2i", 0.2252, 0.6914, -0.0341], ["W", "2i", 0.2703, 0.2999, 0.0312], ["W", "2i", 0.3565, 0.9002, 0.7074], ["O", "2i", 0.052, 0.3092, 0.0883], ["O", "2i", 0.1495, 0.9962, 0.8041], ["O", "2i", 0.1802, 0.6476, 0.5567], ["O", "2i", 0.1987, 0.371, 0.8189], ["O", "2i", 0.2942, 0.9856, 0.5136], ["O", "2i", 0.3883, 0.1683, 0.2531], ["O", "2i", 0.4611, 0.5292, 0.2636], ["O", "2i", 0.4814, 0.8261, 0.0116]], "relaxed_in": "r²SCAN", "starting_structure": "a measured one from the Crystallography Open Database"}, "ground_state": {"method": "r²SCAN", "program": "dft", "energy_above_hull_meV_per_atom": 13, "magnetic_order": "none"}, "notes_on_the_results": {"notes": ["The second strongest line, at 823 cm⁻¹, is 87% as strong as the strongest, so a small error could make them change places.", "The Born charges, as means over directions and each element's atoms, are 5.12 for La, 0.76 for Cu, 5.54 for W and −2.12 for O. A line's dipole needn't follow from the mean Born charges, since their principal values run from 0.40 to 1.17 for Cu, from 4.40 to 6.44 for W and from −4.37 to −0.76 for O."]}, "run_times": {"this_property": ["r²SCAN DFPT Γ-point phonons, permittivity and Born charges with their ground state (24 atoms, 48 k-points, further k-points of its own for the field's response): 2.7 min on 16 vCPUs (AMD EPYC)."]}}